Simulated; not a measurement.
{"formula": "Mn2GeS4", "space_group": "Pnma", "property": "lattice thermal conductivity", "of": {"temperature_K": 600}, "method": {"name": "the phonons' Boltzmann equation with three-phonon, four-phonon and isotope scattering but none by spins, and wave-like tunnelling between branches, on forces from r²SCAN", "program": "The DFT code, phono3py 4.13 and FourPhonon 1.3, with our own scripts for the force constants", "known_error": "In our test of r²SCAN near 300 K on 7 crystals with such strongly damped phonons, it was typically a factor of 1.4 from the measured value, and mostly too low. None of those was a metal or a magnet, or held hydrogen."}, "notes": ["The conductivity is a mean over directions, for the perfect lattice as it is at 0 K, whether or not that survives to this temperature.", "The force constants were fitted to the forces in 50 randomly displaced supercells, with Born charges found by perturbation theory with PBEsol+U, on the crystal as relaxed in that, with a U of 3.9 eV on Mn.", "The forces are those of the antiferromagnetic state that was calculated, at 0 K. Heat that the spins carry is left out, and so is their scattering of phonons. That scattering would lower the lattice's part, above all where the spins are disordered. In our test at 300 K, MnF₂, MnO and MnTe, and NiO and Fe₂O₃ with a U, came out at 0.7 to 1.4 times their measured conductivities, but Cr₂O₃ at 3.4 times.", "The strongest bonds set the cubic forces' share, which says little of a loosely held atom.", "The carriers' medians are weighted by the heat that each mode carries, and that of the free path needn't be the product of the other two. These medians follow whichever modes still carry the heat, so more scattering can raise them.", "Branches are counted from the lowest at each wavevector.", "The phonons' mesh has 189 wavevectors, and a listed mode's share of the heat is that of all its equivalent wavevectors together. The modes nearest Γ also stand for the longer waves that the mesh misses, so their shares, and those of the lowest frequencies, depend on the mesh.", "Tunnelling between branches is in the conductivity, and is left out of the shares of the heat and of the medians.", "The grains' walls are taken to scatter every phonon. The values by axis within one grain have the bulk crystal's tunnelling.", "An element's sites are numbered in the order in which the structure lists them.", "The heat capacity and the diffusivity too are the vibrations' alone.", "Wavevectors q are in the reciprocal axes of the conventional cell.", "The remaining notes are on the crystal's structure and ground state.", "r²SCAN can choose the wrong magnetic order, or give one to a crystal that really has none."], "caution": "Some of these results are doubtful; see the notes after them.", "structure": {"cell": {"a": 12.717, "b": 7.403, "c": 6.021}, "sites": [["Mn", "4a", 0, 0, 0], ["Mn", "4c", 0.2713, 0.25, -0.0067], ["Ge", "4c", 0.0895, 0.25, 0.4146], ["S", "4c", 0.0927, 0.25, 0.7789], ["S", "4c", 0.4298, 0.25, 0.2426], ["S", "8d", 0.1677, 0.0157, 0.2495]], "relaxed_in": "r²SCAN", "starting_structure": "a measured one from the Crystallography Open Database"}, "values": {"conductivity_W_per_m_K": 1.3, "conductivity_by_axis_W_per_m_K": {"a": 0.91, "b": 1.3, "c": 1.7}, "isotopically_pure_conductivity_W_per_m_K": 1.3, "conductivity_in_100_nm_grains_W_per_m_K": 1.1, "conductivity_by_axis_within_one_100_nm_grain_W_per_m_K": {"a": 0.81, "b": 1.1, "c": 1.3}, "frequency_below_which_heat_is_carried_in_100_nm_grains_cm-1": {"50%": 49, "90%": 114}, "percent_of_heat_by_the_lowest_three_branches_in_100_nm_grains": 66, "lattice_thermal_diffusivity_mm2_per_s": 0.65, "isochoric_heat_capacity_MJ_per_m3_K": 1.99, "heat_carriers": {"median_free_path_nm": 17, "median_speed_km_per_s": 2.7, "median_lifetime_ps": 5.2, "percent_of_heat_capacity_that_carries_half_the_heat": 0.41}, "frequency_below_which_heat_is_carried_cm-1": {"50%": 42, "90%": 97}, "percent_of_heat_by_frequency_cm-1": {"0 to 40": 48, "40 to 60": 25, "60 to 80": 13, "80 to 100": 4, "100 to 120": 2, "120 to 140": 2, "140 to 160": 1, "over 160": 5}, "percent_of_heat_by_branch": {"1": 19, "2": 29, "3": 23, "4": 3, "5": 7, "6": 1, "7 to 84": 17}, "modes_that_carry_the_most_heat": [{"branch": 3, "at": "q = (0, 0, 1/9)", "equivalent_wavevectors": 2, "frequency_cm-1": 38, "speed_km_per_s": 6.1, "lifetime_ps": 21, "percent_of_heat": 9.6}, {"branch": 2, "at": "q = (0, 1/7, 1/9)", "equivalent_wavevectors": 4, "frequency_cm-1": 28, "speed_km_per_s": 3.1, "lifetime_ps": 26, "percent_of_heat": 5.7}, {"branch": 3, "at": "q = (0, 1/7, 0)", "equivalent_wavevectors": 2, "frequency_cm-1": 32, "speed_km_per_s": 4.9, "lifetime_ps": 17, "percent_of_heat": 5.2}, {"branch": 2, "at": "q = (1/3, 0, 1/9)", "equivalent_wavevectors": 4, "frequency_cm-1": 33, "speed_km_per_s": 3.0, "lifetime_ps": 18, "percent_of_heat": 4.7}, {"branch": 2, "at": "q = (1/3, 1/7, 1/9)", "equivalent_wavevectors": 8, "frequency_cm-1": 38, "speed_km_per_s": 2.9, "lifetime_ps": 8.3, "percent_of_heat": 3.4}, {"branch": 3, "at": "q = (0, 1/7, 1/9)", "equivalent_wavevectors": 4, "frequency_cm-1": 47, "speed_km_per_s": 5.2, "lifetime_ps": 5.2, "percent_of_heat": 3.3}, {"branch": 1, "at": "q = (1/3, 1/7, 1/9)", "equivalent_wavevectors": 8, "frequency_cm-1": 33, "speed_km_per_s": 2.6, "lifetime_ps": 6.8, "percent_of_heat": 2.2}, {"branch": 5, "at": "q = (1/3, 1/7, 1/9)", "equivalent_wavevectors": 8, "frequency_cm-1": 61, "speed_km_per_s": 4.3, "lifetime_ps": 2.4, "percent_of_heat": 2.2}], "heat_capacity_weighted_anharmonic_linewidth_percent_of_frequency": 7.0, "cubic_forces_at_classical_thermal_displacements_percent_of_harmonic": 27, "four_phonon_percent_of_heat_carrying_phonons_scattering": 15, "tunnelling_percent_of_conductivity": 27}, "ground_state": {"method": "r²SCAN", "program": "dft", "energy_above_hull_meV_per_atom": 0, "magnetic_order": "antiferromagnetic"}, "notes_on_the_results": {"notes": ["The conductivity would be 13% higher without four-phonon scattering, and unchanged in the relaxation-time approximation.", "Our own correction for the longest sound waves, which phono3py's mesh samples poorly, gives 13% of the conductivity.", "Tunnelling isn't calculated again for the mean values without four-phonon scattering, with one isotope of each element and in grains, but is held at 0.35 W/(m K).", "By the fitted force constants, the lowest optical mode at Γ is 52 cm⁻¹, moving the atoms mostly along b, with 46% of its kinetic energy on Mn (40% on Mn1), 35% on S (16% on S2 and 10% on S3) and 19% on Ge; and the lowest mode of the waves that double the cell, at q = (1/2, 0, 0), is 34 cm⁻¹, moving the atoms mostly along b, with 39% of its kinetic energy on S (19% on S3 and 11% on S2), 38% on Mn (21% on Mn1 and 18% on Mn2) and 23% on Ge. Under 40 cm⁻¹ the fit can be off by tens of cm⁻¹, and can hide a weak instability.", "At 600 K its phonons are strongly damped. Heat then also shifts their frequencies, which is left out, and can change the value by a third or more.", "A separate calculation of its harmonic spectrum, by frozen waves, found no imaginary mode at its own wavevectors.", "The remaining notes are on the crystal's structure and ground state.", "The crystal's relaxation moved far from the starting structure.", "An atom of Mn has a shortest bond of 2.51 Å, against 2.28 in the starting structure. So it may have ended in a higher spin state than the real crystal's, and then the structure, moments and gap aren't the real one's.", "Without a U, the gap in r²SCAN of a compound with moments on an open d shell can be several times too narrow."]}, "run_times": {"this_property": ["Drawing of randomly displaced supercells: 3 s on 4 vCPUs (Intel Xeon).", "r²SCAN single point, 54 runs (spin-polarised): from 40 s (84 atoms, 6 k-points) to 2.5 min (140 atoms, 6 k-points) on 16 vCPUs, summing to 67 min.", "PBEsol+U single point (28 atoms, 18 k-points, spin-polarised): 24 s on 4 vCPUs (AMD EPYC).", "PBEsol+U single point (28 atoms, 90 k-points, spin-polarised): 20 s on 16 vCPUs (AMD EPYC).", "PBEsol+U relaxation (28 atoms, 18 k-points, spin-polarised, 5 steps): 15 s on 16 vCPUs (AMD EPYC).", "PBEsol+U single point with band energies, 3 runs (28 atoms, 90 k-points, spin-polarised): from 29 s (bands at 13 k-points) to 47 s (bands at 81 k-points) on 16 vCPUs (AMD EPYC), summing to 1.9 min.", "PBEsol+U DFPT permittivity and Born charges with their ground state (28 atoms, 48 k-points, 192-point k-mesh for the field's response in a reduced basis, spin-polarised): 11 min on 32 vCPUs (AMD EPYC).", "phono3py and FourPhonon, phonon Boltzmann transport with three-phonon scattering and randomly sampled four-phonon processes, after a fit of force constants to given forces (28 atoms, 189 three-phonon q-points): 4.4 min on 16 vCPUs (Intel Xeon).", "Together these used 25 vCPU-hours."]}}